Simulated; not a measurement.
{"series": "Core levels of the products of the adsorption of the compounds MH4 on Ru(0001), with a quarter layer of O in hcp hollows (2×2)", "what_changes": "the central atom M", "about": "These values are gathered from the members' own records, and the series may have further members that aren't given here. A pair of members is compared in the methods that have both. The methods disagree on it if two put it in opposite orders, each by more than any stated margin, and it's otherwise too close to tell if one is within that margin. Signs are counted likewise. A percentage is null where the mean size is within the margin. Agreement between methods doesn't show that they're right.", "quantities": [{"quantity": "shift of the named atom's line from the free molecule's, in eV", "methods_and_checks": ["Plane-wave PAW DFT in VASP 6.6.1, as the difference of total energies with and without a core hole, corrected on a surface for the hole's periodic images. Each functional takes the same structure, which r²SCAN+rVV10 in our DFT code relaxed, mostly from a learned potential's proposal. Each element's binding energies are tied to one measured line, so the functionals' agreement on their size shows little, and it's their changes between members that test them. The runs have a frozen core, and on our test molecules r²SCAN's 2p shifts of Al, Si, P and S were on average 6 to 7% larger than all-electron PySCF's, by up to 0.6 eV, and some metals' were off by as large a share or more. A small shift whose initial- and final-state parts nearly cancel can be off by a larger one. A member with unlike atoms of an element gives the sort that its note names. Unless the quantity names an element, that atom can be of another element from one member to the next, as the one that binds comes first. Outside metals each face has its own zero, its vacuum level, so a change of binding energy between faces includes that of their potentials, and spectra wouldn't show it as it stands. Members can differ in their site and coverage, and their own records have the known errors."], "members": [{"member": "SiH4", "note": "2p3/2 of Si in SiH2, bonded to 2 H, and to 3 Ru of the surface; counted from free SiH4's Si bonded to 4 H; its sort is unchecked against measurements", "r²SCAN": -2.43, "RPBE": -2.56, "PBEsol": -2.22}, {"member": "GeH4", "note": "3d5/2 of Ge in GeH3, bonded to 3 H, and to 3 Ru of the surface; counted from free GeH4's Ge bonded to 4 H; its sort is unchecked against measurements", "r²SCAN": -2.44, "RPBE": -2.51, "PBEsol": -2.29}], "agreement": {"margin": 0.1, "all methods": {"on_each_member's_sign": {"agree": 2, "disagree": 0}, "on_each_pair's_order": {"agree": 0, "disagree": 0, "too_close_to_tell": 1}}, "RPBE against r²SCAN": {"on_each_member's_sign": {"agree": 2, "disagree": 0}, "on_each_pair's_order": {"agree": 0, "disagree": 0, "too_close_to_tell": 1}, "mean_difference": -0.1, "mean_absolute_difference_as_percent_of_the_mean_size": 4.1, "mean_absolute_difference_in_changes_between_members_as_percent_of_their_mean_size": null}, "PBEsol against r²SCAN": {"on_each_member's_sign": {"agree": 2, "disagree": 0}, "on_each_pair's_order": {"agree": 0, "disagree": 0, "too_close_to_tell": 1}, "mean_difference": 0.18, "mean_absolute_difference_as_percent_of_the_mean_size": 7.4, "mean_absolute_difference_in_changes_between_members_as_percent_of_their_mean_size": null}}}, {"quantity": "shift from the substrate's own line, of a surface atom that the species has changed, in eV", "methods_and_checks": ["Plane-wave PAW DFT in VASP 6.6.1, as the difference of total energies with and without a core hole, corrected on a surface for the hole's periodic images. Each functional takes the same structure, which r²SCAN+rVV10 in our DFT code relaxed, mostly from a learned potential's proposal. Each element's binding energies are tied to one measured line, so the functionals' agreement on their size shows little, and it's their changes between members that test them. The runs have a frozen core, and on our test molecules r²SCAN's 2p shifts of Al, Si, P and S were on average 6 to 7% larger than all-electron PySCF's, by up to 0.6 eV, and some metals' were off by as large a share or more. A small shift whose initial- and final-state parts nearly cancel can be off by a larger one. A member with unlike atoms of an element gives the sort that its note names. Unless the quantity names an element, that atom can be of another element from one member to the next, as the one that binds comes first. Outside metals each face has its own zero, its vacuum level, so a change of binding energy between faces includes that of their potentials, and spectra wouldn't show it as it stands. Members can differ in their site and coverage, and their own records have the known errors."], "members": [{"member": "SiH4", "note": "3d5/2 of surface Ru bonded to H, O and 9 Ru, and to Si of the species; its sort is unchecked against measurements", "r²SCAN": 0.01, "RPBE": 0.0, "PBEsol": -0.02}, {"member": "GeH4", "note": "3d5/2 of surface Ru bonded to H, O and 9 Ru, and to Ge of the species; its sort is unchecked against measurements", "r²SCAN": 0.02, "RPBE": 0.0, "PBEsol": -0.01}], "agreement": {"margin": 0.1, "all methods": {"on_each_member's_sign": {"agree": 0, "disagree": 0, "too_close_to_tell": 2}, "on_each_pair's_order": {"agree": 0, "disagree": 0, "too_close_to_tell": 1}}, "RPBE against r²SCAN": {"on_each_member's_sign": {"agree": 0, "disagree": 0, "too_close_to_tell": 2}, "on_each_pair's_order": {"agree": 0, "disagree": 0, "too_close_to_tell": 1}, "mean_difference": -0.015, "mean_absolute_difference_as_percent_of_the_mean_size": null, "mean_absolute_difference_in_changes_between_members_as_percent_of_their_mean_size": null}, "PBEsol against r²SCAN": {"on_each_member's_sign": {"agree": 0, "disagree": 0, "too_close_to_tell": 2}, "on_each_pair's_order": {"agree": 0, "disagree": 0, "too_close_to_tell": 1}, "mean_difference": -0.03, "mean_absolute_difference_as_percent_of_the_mean_size": null, "mean_absolute_difference_in_changes_between_members_as_percent_of_their_mean_size": null}}}]}